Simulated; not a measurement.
{"film": "amorphous In–Ga oxide (In:Ga = 1:1)", "defect": "one added H", "method": "Plane-wave PAW DFT in VASP 6.6.1, with the potentials In_d, Ga_d_GW, Zn, O and H, at 450 eV, in a periodic amorphous cell of about 72 metal atoms, made self-consistent at the one k-point (¼, ¼, ¼). Each run begins with a rough one in PBEsol, which in a charged cell gives a BRMIX warning, as it starts from neutral atoms. Every run is a single point at a structure that r²SCAN relaxed in our DFT code, in a cell that a learned potential had quenched. A defect's structure is a minimum from a search about one site. It needn't be the lowest there, nor its charge the stable one. The cell has one defect for about 100 O, and a uniform background cancels any charge. Its O are matched to the perfect film's by the least movement, which also names any vacant site, and a distance from the defect is from the nearest of that site and its H. r²SCAN and LAK are meta-GGAs, and HSE06 is a screened hybrid. A quadrupole coupling, as NMR sees it, is C_Q = eQV_zz/h, where V_zz is the largest principal value in size of the electric field gradient at the nucleus, with the atoms at rest and no spin. η is that tensor's asymmetry, from 0 to 1, and near 1 the sign of C_Q means little. Q is 2.85783 for ²H, −25.58 for ¹⁷O, 772 for ¹¹⁵In, 107 for ⁷¹Ga and 122 for ⁶⁷Zn, in mb (Pyykkö, Mol. Phys. 116, 1328, 2018), the last good to 8%. The cores are frozen, so their polarisation is left out. The atoms described are any H, any hydroxyl's O, the nearest metal to any H on metal and, where electrons are trapped, the nearby metal or pair of metals whose spheres gain most s electrons in r²SCAN. Beside an H, those must also match the metals that hold the electrons in our DFT code. If that leaves no O or no metal, the most changed one is added, which is that within 4 Å whose 1s level the defect moves most, up or down. In, Ga and Zn count as bonded to O within 2.65, 2.35 and 2.5 Å, and to H within 2.45, 2.2 and 2.25, and H to O within 1.3.", "film's_making": "The film is modelled by 8 cubic, periodic and stoichiometric cells of 180 atoms, with no surface and no hydrogen of their own. A learned potential cooled each from a melt, at 10 K/ps from 1,900 to 700 K, at no pressure. r²SCAN relaxed the cells to zero pressure, though a cube keeps a shear stress of about 1 GPa, and aged them: it put a vacancy (neutral, and +2) or a proton at each O, or a hydride beside each metal atom, relaxed, undid that and relaxed again, and kept any form that was over 0.04 eV lower with no O–O or metal–metal bond. A wider search can still find lower ones. A sputtered or ALD film isn't made so, and its structure may differ.", "known_errors": "Against PySCF's r²SCAN with all electrons in 11 small molecules, the gradients at In, Ga and Zn were on average 10 to 12% too small with the usual potentials, and 2 to 4% with semicore ones, which free the next s and p shells. With either they were about 4% too small at O, and 3% too large at H. In four cells of amorphous InGaZnO₄, semicore potentials raised In's by 10%, Ga's by 9% and Zn's by 4%. No value here is corrected for that. In five defects' cells with the usual potentials, a cutoff of 600 eV or four k-points moved an element's in r²SCAN by under 1% on average. No larger cell was tried, and no second code has repeated a film.", "lab_check": "Against seven measured couplings of Zn, Ga and O in crystalline oxides and hydroxides, r²SCAN's median miss was 20%, which misses our bar of 15%, LAK's 20% and HSE06's 18%. r²SCAN's were 20 to 26% too small at three Ga, 43% at the one Zn, and up to 17% too large at three O. With semicore potentials, which we tried afterwards, its median miss was 18%. We found none at In or H, or in a film.", "series": "Quadrupole couplings: added H atoms in amorphous In–Ga oxide (In:Ga = 1:1)", "cell": {"name": "cell 1, site 78", "atoms_with_no_defect": "In36 Ga36 O108", "side_Å": 13.14, "film's_density_g/cm³": 6.02}, "charge": "−1", "hydrogen_is": "H on metal", "atoms_within_4_Å_of_the_defect_or_described_below,_by_their_numbers_in_this_cell,_xyz_in_Å": "H 180: 0.00 0.00 0.00; Ga 70: -0.69 -0.69 -1.38; In 0: 1.36 0.35 1.47; O 135: 2.18 1.14 -0.29; O 131: -2.42 -0.21 -0.52; O 158: 1.03 -1.14 -2.05; O 78: -0.41 -0.01 2.59; In 6: -2.12 0.63 1.47; O 128: -1.18 -2.46 -1.03; Ga 65: 2.50 -0.10 -1.63; O 153: -1.80 2.36 0.38; O 152: 0.60 -2.73 1.25; O 148: -1.00 0.43 -2.92; O 74: 0.70 2.60 2.05; O 169: 2.91 -1.18 1.67; In 32: -0.99 -2.35 2.54; O 95: -2.77 -1.41 1.90; In 10: 0.70 1.59 -3.47; In 16: -3.11 -2.31 -0.30; Ga 46: -1.59 3.43 -1.17", "about_this_form": ["This form came from a search for H on metal, which usually isn't the lowest at this charge: in r²SCAN a hydroxyl beside a metal–metal bond is often lower."], "nuclei": [{"nucleus": "²H of atom 180", "is": "an H on metal", "neighbours_(and_how_many_O_each_metal_has)": "Ga at 1.69 Å (4 O), In at 2.03 Å (5 O); nearest O at 2.48 and 2.48 Å", "C_Q_MHz": {"r²SCAN": 0.071, "LAK": 0.074, "HSE06": 0.074}, "η": {"r²SCAN": 0.17, "LAK": 0.18, "HSE06": 0.16}}, {"nucleus": "¹⁷O of atom 131", "is": "the most changed O within 4 Å", "neighbours_(and_how_many_O_each_metal_has)": "Ga at 1.99 Å (4 O), In at 2.06 Å (5 O), In at 2.18 Å (6 O), In at 2.22 Å (7 O)", "from_the_defect_Å": 2.48, "in_the_perfect_film": "Ga at 1.90 Å (4 O), In at 2.09 Å (5 O), In at 2.21 Å (5 O), In at 2.36 Å (7 O)", "moved_from_there_Å": 0.22, "in_the_perfect_film_in_r²SCAN": {"C_Q_MHz": -3.19, "η": 0.83}, "C_Q_MHz": {"r²SCAN": -2.4, "LAK": -2.3, "HSE06": -2.47}, "η": {"r²SCAN": 0.78, "LAK": 0.79, "HSE06": 0.78}}, {"nucleus": "⁷¹Ga of atom 70", "is": "the nearest metal to an H on metal", "neighbours": "O at 1.87, 1.90, 1.94 and 1.99 Å; H at 1.69 Å; nearest metal In at 3.10 Å", "from_the_defect_Å": 1.69, "in_the_perfect_film": "O at 1.83, 1.84, 1.90 and 1.91 Å; nearest metal In at 3.04 Å", "moved_from_there_Å": 0.68, "in_the_perfect_film_in_r²SCAN": {"C_Q_MHz": 35.3, "η": 0.35}, "C_Q_MHz": {"r²SCAN": 10.3, "LAK": 10.2, "HSE06": 10.9}, "η": {"r²SCAN": 0.41, "LAK": 0.4, "HSE06": 0.41}}], "other_atoms_within_4_Å": {"columns": "the atom (and its neighbours), its distance from the defect in Å, C_Q in MHz in the perfect film in r²SCAN, the same here in r²SCAN, LAK and HSE06, and η here in r²SCAN", "rows": ["In 0 (5 O and 1 H, was 6 O) 2.03 -237 -263 -260 -279 0.64", "O 135 (In2Ga) 2.48 3.79 -2.99 -2.82 -3.10 0.88", "O 158 (InGa2, was In2Ga2) 2.56 4.01 5.38 4.99 5.61 0.42", "O 78 (In4, was In3) 2.62 4.79 -2.24 -2.13 -2.34 0.54", "In 6 (6 O, was 5 O) 2.66 263 -179 -178 -189 0.73", "O 128 (In2Ga) 2.92 5.58 4.96 4.59 5.22 0.55", "Ga 65 (4 O, was 5 O) 2.98 -19.4 -14.1 -14.1 -14.6 0.46", "O 153 (In2Ga) 2.99 4.98 -4.86 -4.55 -5.07 0.94", "O 152 (In2Ga) 3.07 4.98 4.14 3.83 4.36 0.74", "O 148 (In2Ga, was In2Ga2) 3.12 -2.71 5.14 4.85 5.35 0.49", "O 74 (In3Ga) 3.38 0.47 -1.01 -0.96 -1.03 0.70", "O 169 (InGa2) 3.56 5.18 5.46 5.11 5.68 0.42", "In 32 (6 O, was 5 O) 3.60 181 221 220 234 0.83", "O 95 (In3Ga) 3.64 -2.33 -2.65 -2.59 -2.71 0.76", "In 10 (5 O, was 6 O) 3.88 -282 140 138 147 0.61", "In 16 (7 O) 3.89 -318 -350 -347 -368 0.36", "Ga 46 (5 O) 3.96 16.0 19.4 19.5 20.0 0.50"]}, "run_times": ["r²SCAN ground state, with core levels and field gradients, in VASP, 2 runs (180 to 181 atoms): 706 to 832 s each on 16 vCPUs (AMD EPYC, Intel Xeon).", "LAK ground state, with core levels and field gradients, in VASP (181 atoms): 817 s on 16 vCPUs (Intel Xeon).", "HSE06 ground state, with core levels and field gradients, in VASP (181 atoms): 4,433 s on 16 vCPUs (AMD EPYC)."]}